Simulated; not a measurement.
{"title": "First ligand exchange, on hydroxylated monoclinic HfO₂(-111), with 2.3 terminal OH, 2.3 bridging OH and 2.3 H₂O per nm²: Hf(NMe₂)₄ binds at O–H and loses NMe₂ as HNMe₂", "sort": "first ligand exchange", "process": "Steps of this sort occur in a precursor's half-cycle of atomic layer deposition. These molecules and this surface are one of many combinations that were calculated for comparison, and need not be a working process.", "equation": "O–H* + Hf(NMe₂)₄ → O–Hf(NMe₂)₃* + HNMe₂", "notation": "A star marks what is bound to the surface. NMe₂ is dimethylamido.", "surface": "hydroxylated monoclinic HfO₂(-111), with 2.3 terminal OH, 2.3 bridging OH and 2.3 H₂O per nm²", "molecules": ["Hf(NMe₂)₄, tetrakis(dimethylamido)hafnium (TDMAH)", "HNMe₂, dimethylamine"], "series": [{"series": "on several surfaces: Hf(NMe₂)₄ binds at X–H and loses NMe₂ as HNMe₂", "what_changes": "the surface", "here": "hydroxylated monoclinic HfO₂(-111), with 2.3 terminal OH, 2.3 bridging OH and 2.3 H₂O per nm²"}, {"series": "on hydroxylated monoclinic HfO₂(-111), with 2.3 terminal OH, 2.3 bridging OH and 2.3 H₂O per nm²: M(NMe₂)₄ binds at O–H and loses NMe₂ as HNMe₂", "what_changes": "the central atom M", "here": "Hf"}, {"series": "on hydroxylated monoclinic HfO₂(-111), with 2.3 terminal OH, 2.3 bridging OH and 2.3 H₂O per nm²: HfL₄ binds at O–H and loses L as HL", "what_changes": "the ligand L", "here": "NMe₂"}], "method": {"slab": "The slab was cut from the bulk crystal, with 3 trilayers, of which the lowest is held. Water was partly split on it, at places that were sought with the learned potential PET-MAD and ranked in r²SCAN+rVV10. Its back has the same ending, which is held too. The cell has r²SCAN+rVV10's own lattice constants. For this record DFT relaxed all but the 54 held atoms of the slab's 144 (Hf₃₆H₂₄O₈₄), in a periodic cell of 11.87 by 12.09 Å at 114° (1.31 nm²) that is 30 Å high. Any DFT that went into making the slab beforehand, as for its lattice constants, was done in our DFT code, another plane-wave PAW code.", "dft": "Plane-wave PAW DFT in VASP 6.6.1, with a cutoff of 500 eV, the Γ point alone, Gaussian smearing of 0.01 eV and a dipole correction. Each gas is one molecule in a box, at the same cutoff. The PAW datasets are VASP's C_GW_new, H_GW, Hf_sv_GW, N_GW_new and O_GW_new, whose projectors are applied in real space on slabs. Structures were converged on r²SCAN+rVV10's own forces, to 0.03 eV/Å unless a doubt says otherwise, by our optimiser, in which a learned potential only chooses the next point. Each energy is then a single point from a fresh start, with its total moment held at a whole number. Where a closed shell on a slab had orbitals that polarise easily, or a narrow gap, a start with opposed moments was tried too, and a triplet if that won, if the gap was narrow or, in r²SCAN+rVV10, if one atom had filled and empty levels close together. A molecule with a small gap was tried at other total moments. Other methods began from r²SCAN+rVV10's moments, and on a slab kept an open shell's total. The lowest state is given, and that search can miss a lower one. The values in HSE06-D3(BJ), rev-vdW-DF2 and RPBE are such single points on r²SCAN+rVV10's structures, and not those methods' own minima or saddles. RPBE has no dispersion term, so can put a state that dispersion binds, as it does a large adsorbed molecule, far too high. Short launches in RPBE start each run, seed its spins, and print the charges of r²SCAN+rVV10's orbitals, which they then hold still. Their energies and forces, of which VASP can warn, aren't used.", "search": "Paths were searched with the potential PET-MAD (PET-MAD-S 1.6, learned from r²SCAN without spin), with D3(BJ) added. From 30 choices of reacting atoms it relaxed 224 poses with the bonds half made, tried to climb from 32 of them to saddles, and drove the bonds from 20 other starts, and found 32 paths, repeats included. The choices were of these sorts: at an OH₂ bonded to one Hf, with that group's own hydrogen; at an OH bonded to one Hf, with that group's own hydrogen; at an OH bonded to two Hf, with that group's own hydrogen; at an OH₂ bonded to one Hf, with the proton of a neighbour, an OH bonded to one Hf; at an OH bonded to two Hf, with the proton of a neighbour, an OH bonded to one Hf; at an OH₂ bonded to one Hf, with the proton of a neighbour, an OH bonded to two Hf; at an OH bonded to one Hf, with the proton of a neighbour, an OH₂ bonded to one Hf; at an OH bonded to one Hf, with the proton of a neighbour, an OH bonded to two Hf; and 5 more. A second learned potential made 191 further searches for saddles and relaxed 200 poses of the adsorbed gas. The path that is given began as the second potential's proposal. 4 of the lowest paths were then tried in DFT. The record gives one that runs downhill from the gas if there is one, and otherwise the lowest, preferring those without side reactions. Each saddle has a negative curvature in DFT, and was followed down on both sides. A lower path, or another reaction altogether, may exist. Any barrier between the gas and the path's start wasn't searched for in DFT.", "zero_point_terms": "They are harmonic, from the vibrations of 20 atoms at and around the reacting bonds, with all the others held. Each is for r²SCAN+rVV10's own states, and needn't suit a method whose value is between others. None is given for a value whose free molecule isn't wholly among those atoms. DFT's are from central differences of 0.03 Å, which soften the turning of an X–H, so that a free H₂'s or HF's reads up to about 200i cm⁻¹. "}, "known_errors": ["This sort of step missed our check against measurements. Against 4 measured apparent activation energies, of silanes with silica's OH and of water with Al–CH₃, with zero-point terms added, r²SCAN+rVV10 was off by 0.27 eV on average (31% of their mean size), and too low in 2. On the same structures the error was 0.26 eV (30%) in HSE06-D3(BJ), 0.28 eV (33%) in rev-vdW-DF2, 0.48 eV (56%) in RPBE. Of 5 differences over 0.3 eV between those cases, r²SCAN+rVV10 had the right sign in 3, and was off by 0.45 eV (55%) on average. One reference was measured in supercritical CO₂, and one is our slope through two measured rates. No barrier of a metal precursor, or on a nitride, was checked. As a rough test of energies, one molecule's ligand exchanges in r²SCAN+rVV10 released this share of a whole cycle's measured heat, which includes the film's condensation: 72% for Al₂O₃. These checks, and any counts of repeated searches, are from calculations in our DFT code, another code. On our DFT code's structures for 81 cases, VASP's barriers and energies differed from that code's by a mean 0.016 eV in r²SCAN+rVV10 (1.4% of their mean size), by 0.009 eV or less in HSE06-D3(BJ) and RPBE (under 1%), and by 0.031 eV in rev-vdW-DF2 (3%). In the 38 quickest of 64 cases that were repeated whole, r²SCAN+rVV10's values differed by a median 0.013 eV (1%). But three of those searches ended with another path or site, and had values up to fourfold, or 1.5 eV, apart.", "In 97 random steps of this kind, searched with one potential, a second search with twice the tries found a path more than 0.1 eV lower, or one with no barrier, in 16, where barriers averaged 0.9 eV. Three slower ones hadn't ended, and neither search can find a mechanism that wasn't among its routes.", "In our DFT code, a finer k-mesh moved barriers and reaction energies by under 0.01 eV on average (under 1%), and by 0.17 eV at most.", "Energies are electronic ones, extrapolated to no smearing, with no zero-point, thermal or entropy terms and no spin–orbit coupling. They hold for this slab and coverage, and the slab's size wasn't varied for this case."], "doubts": ["Some of these results are doubtful; see the notes after them."], "reacting_bonds": {"site_and_mechanism": "at an OH bonded to two Hf, with that group's own hydrogen, from a start that also touches an O atom bonded to three Hf", "bonds_to_form": ["H128–N156", "Hf145–O124"], "bonds_to_break": ["O124–H128"], "pairs_that_the_search_drew_together": ["Hf145–O106"], "bonds_free_to_break_or_stay": ["Hf145–N156"]}, "outcome": "One saddle was found on the path. The path's largest rise is from the path's end to the products apart.", "values": [{"quantity": "barrier", "definition": "The energy of the saddle less that of the path's start.", "eV": {"r²SCAN+rVV10": 0.01, "HSE06-D3(BJ)": 0.0, "rev-vdW-DF2": -0.01, "RPBE": 0.0}}, {"quantity": "saddle's energy from the gas", "definition": "The energy of the saddle less that of the reactants apart. It's negative where the saddle lies below the gas's level.", "eV": {"r²SCAN+rVV10": -1.86, "HSE06-D3(BJ)": -1.88, "rev-vdW-DF2": -1.2, "RPBE": 2.57}, "agreement": "The slab's 3 methods with dispersion agree on the sign, and span 0.68 eV, or 37% of r²SCAN+rVV10's value. RPBE, without dispersion, has the opposite sign to r²SCAN+rVV10."}, {"quantity": "reverse barrier", "definition": "The energy of the saddle less that of the path's end.", "eV": {"r²SCAN+rVV10": 1.13, "HSE06-D3(BJ)": 1.14, "rev-vdW-DF2": 1.09, "RPBE": 0.93}}, {"quantity": "largest rise", "definition": "Each method's own largest rise from one state to a later one, between the reactants and the products, among the states that it calculated. In r²SCAN+rVV10 it's from the path's end to the products apart.", "eV": {"r²SCAN+rVV10": 0.58, "HSE06-D3(BJ)": 0.44, "rev-vdW-DF2": 0.44, "RPBE": 2.58}}, {"quantity": "adsorption energy", "definition": "The energy of the path's start less that of the reactants apart. It's negative where the gas binds. The value includes a change of the surface's own, in which Hf114–O133 parted. Only places near the reacting sites were searched.", "eV": {"r²SCAN+rVV10": -1.88, "HSE06-D3(BJ)": -1.88, "rev-vdW-DF2": -1.19, "RPBE": 2.58}, "agreement": "The slab's 3 methods with dispersion agree on the sign, and span 0.69 eV, or 37% of r²SCAN+rVV10's value. RPBE, without dispersion, has the opposite sign to r²SCAN+rVV10."}, {"quantity": "reaction energy", "definition": "The energy of the products apart less that of the reactants apart. It's negative where the step releases energy. The surface after was relaxed from this path's end, and may not be in its lowest form.", "eV": {"r²SCAN+rVV10": -2.41, "HSE06-D3(BJ)": -2.57, "rev-vdW-DF2": -1.85, "RPBE": 0.79}, "agreement": "The slab's 3 methods with dispersion agree on the sign, and span 0.72 eV, or 30% of r²SCAN+rVV10's value. RPBE, without dispersion, has the opposite sign to r²SCAN+rVV10."}, {"quantity": "reaction energy to the lowest product found", "definition": "The same equation's energy, to the lowest product of a separate search over sites and conformers, which a learned potential proposed and DFT relaxed. No path to that product was calculated. This case's series take this value. Its route or site, before it relaxed: at an OH₂ bonded to one Hf, with that group's own hydrogen. In it O133 is bonded to H136, Hf145 and Hf114; Hf145 is bonded to O133, N174, N165, O118, N156 and O124.", "eV": {"r²SCAN+rVV10": -3.02, "HSE06-D3(BJ)": -3.11, "rev-vdW-DF2": -2.53, "RPBE": -0.31}, "agreement": "The slab's 3 methods with dispersion agree on the sign, and span 0.58 eV, or 19% of r²SCAN+rVV10's value. RPBE, without dispersion, has the same sign as r²SCAN+rVV10."}, {"quantity": "reaction energy before anything leaves", "definition": "The energy of the path's end less that of the reactants apart.", "eV": {"r²SCAN+rVV10": -2.99, "HSE06-D3(BJ)": -3.01, "rev-vdW-DF2": -2.29, "RPBE": 1.64}, "agreement": "The slab's 3 methods with dispersion agree on the sign, and span 0.72 eV, or 24% of r²SCAN+rVV10's value. RPBE, without dispersion, has the opposite sign to r²SCAN+rVV10."}, {"quantity": "desorption energy of what leaves", "definition": "The energy of the products apart less that of the path's end. It includes the surface's relaxation afterwards, and no barrier to it was searched for.", "eV": {"r²SCAN+rVV10": 0.58, "HSE06-D3(BJ)": 0.44, "rev-vdW-DF2": 0.44, "RPBE": -0.85}}], "notes": ["No rate is given, since the barrier or the vibrations that were calculated don't support one.", "HSE06-D3(BJ)'s exact exchange is on VASP's coarser grid (PRECFOCK = Fast). "], "states": {"about": "All of these are r²SCAN+rVV10's, unless a key names another method. An atom's number is its place in the cell, and a bonded neighbour is any atom within about 1.3 times the sum of the covalent radii, which at a saddle can be a mere contact. Energies count from the surface before the step, with any arriving gas far away. An imaginary wavenumber is from DFT's curvature along a direction that the optimiser's model gave, so its size is roughly a lower limit. Stiff vibrations are the harmonic ones above 1300 cm⁻¹, of the atoms around the reacting bonds alone. A slab's gap and edges are those of the whole thin slab at its k-points, surface states and underside included, so they aren't the material's own. Where a molecule has no bound empty level, its LUMO is a state of its box. The dipole is the whole cell's, and is positive where its positive end is on top. Bader's charges are from VASP's smooth valence density, in basins that critic2 found, and in tests lay up to 0.23 e from those of our DFT code (about 6% of Si's, and 10% of H's). ", "in_order": [{"state": "the surface before the step", "is": "a minimum", "lengths_Å": {"O124–H128": 0.98}, "stiff_vibrations_per_cm": [3575], "bonded_neighbours_Å": {"O106": "Hf100 2.03, Hf114 2.12, Hf104 2.15", "O124": "H128 0.98, Hf116 2.16, Hf100 2.21", "H128": "O124 0.98"}, "bader_charges_e": {"O106": -1.31, "O124": -1.35, "H128": 0.66}, "gap_eV": {"r²SCAN+rVV10": 4.82, "HSE06-D3(BJ)": 5.84}, "band_edges_from_the_vacuum_eV": {"r²SCAN+rVV10": {"highest_filled": -6.56, "lowest_empty": -1.74}, "HSE06-D3(BJ)": {"highest_filled": -7.3, "lowest_empty": -1.46}}, "dipole_e_Å": 0.0}, {"state": "the arriving gas", "is": "a molecule of HfC₈H₂₄N₄", "lengths_Å": {"Hf145–N156": 2.03}, "bonded_neighbours_Å": {"Hf145": "N156 2.03, N174 2.03, N165 2.04, N147 2.04", "N156": "C155 1.44, C157 1.45, Hf145 2.03"}, "bader_charges_e": {"Hf145": 2.32, "N156": -1.31}, "homo_lumo_gap_eV": {"r²SCAN+rVV10": 4.39, "HSE06-D3(BJ)": 4.76}}, {"state": "the path's start", "is": "a minimum", "energy_eV": -1.88, "lengths_Å": {"H128–N156": 2.42, "Hf145–O124": 2.32, "O124–H128": 0.97, "Hf145–O106": 3.32, "Hf145–N156": 2.08}, "bonded_neighbours_Å": {"O106": "Hf100 2.08, Hf114 2.12, Hf104 2.15", "O124": "H128 0.97, Hf100 2.22, Hf116 2.28, Hf145 2.32", "H128": "O124 0.97", "Hf145": "N156 2.08, N165 2.09, N174 2.18, N147 2.22, O124 2.32, O118 2.38", "N156": "C157 1.45, C155 1.45, Hf145 2.08"}, "bader_charges_e": {"O106": -1.33, "O124": -1.35, "H128": 0.64, "Hf145": 2.44, "N156": -1.29, "sum over the atoms from the gas": 0.1}, "gap_eV": {"r²SCAN+rVV10": 3.28, "HSE06-D3(BJ)": 4.18}, "dipole_e_Å": 0.21, "other_bonds_since_the_reactants": "Hf114–N174, Hf116–N147, Hf117–O133 and O118–Hf145 formed, and Hf114–O133 parted"}, {"state": "the saddle", "is": "a saddle", "energy_eV": -1.86, "lengths_Å": {"H128–N156": 1.95, "Hf145–O124": 2.35, "O124–H128": 0.99, "Hf145–O106": 3.28, "Hf145–N156": 2.11}, "angles_deg": {"O124–H128–N156": 127, "Hf145–N156–H128": 73, "H128–O124–Hf145": 81, "N156–Hf145–O124": 73}, "bonded_neighbours_Å": {"O106": "Hf100 2.09, Hf114 2.12, Hf104 2.15", "O124": "H128 0.99, Hf100 2.19, Hf116 2.25, Hf145 2.35", "H128": "O124 0.99", "Hf145": "N165 2.08, N156 2.11, N174 2.17, N147 2.20, O118 2.33, O124 2.35", "N156": "C155 1.45, C157 1.45, Hf145 2.11"}, "bader_charges_e": {"O106": -1.34, "O124": -1.37, "H128": 0.64, "Hf145": 2.45, "N156": -1.3}, "gap_eV": {"r²SCAN+rVV10": 3.41, "HSE06-D3(BJ)": 4.32}, "dipole_e_Å": 0.28, "other_bonds_since_the_reactants": "Hf114–N174, Hf116–N147, Hf117–O133 and O118–Hf145 formed, and Hf114–O133 parted"}, {"state": "the path's end", "is": "a minimum", "energy_eV": -2.99, "lengths_Å": {"H128–N156": 1.03, "Hf145–O124": 2.07, "O124–H128": 2.23, "Hf145–O106": 2.71, "Hf145–N156": 2.48}, "bonded_neighbours_Å": {"O106": "Hf100 2.14, Hf114 2.17, Hf104 2.20, Hf145 2.71", "O124": "Hf145 2.07, Hf100 2.08, Hf116 2.16", "H128": "N156 1.03", "Hf145": "O124 2.07, O118 2.24, O106 2.71, N165 2.11, N174 2.20, N147 2.22, N156 2.48", "N156": "H128 1.03, C155 1.47, C157 1.48, Hf145 2.48"}, "bader_charges_e": {"O106": -1.36, "O124": -1.3, "H128": 0.49, "Hf145": 2.5, "N156": -1.22}, "gap_eV": {"r²SCAN+rVV10": 3.4, "HSE06-D3(BJ)": 4.33}, "dipole_e_Å": 0.36, "other_bonds_since_the_reactants": "Hf114–N174, Hf116–N147, Hf117–O133 and O118–Hf145 formed, and Hf114–O133 parted"}, {"state": "the surface after the step", "is": "a minimum", "lengths_Å": {"Hf145–O124": 2.01, "Hf145–O106": 2.32}, "bonded_neighbours_Å": {"O106": "Hf100 2.20, Hf114 2.23, Hf104 2.26, Hf145 2.32", "O124": "Hf145 2.01, Hf100 2.04, Hf116 2.20", "Hf145": "O124 2.01, O118 2.18, O106 2.32, N165 2.04, N174 2.20, N147 2.23"}, "bader_charges_e": {"O106": -1.38, "O124": -1.28, "Hf145": 2.48}, "gap_eV": {"r²SCAN+rVV10": 3.42, "HSE06-D3(BJ)": 4.39}, "band_edges_from_the_vacuum_eV": {"r²SCAN+rVV10": {"highest_filled": -4.89, "lowest_empty": -1.47}, "HSE06-D3(BJ)": {"highest_filled": -5.49, "lowest_empty": -1.1}}, "dipole_e_Å": 0.23, "other_bonds_since_the_reactants": "Hf114–N174, Hf116–N147, Hf117–O133 and O118–Hf145 formed, and Hf114–O133 parted"}, {"state": "the leaving gas", "is": "a molecule of C₂H₇N", "lengths_Å": {"H128–N156": 1.01}, "bonded_neighbours_Å": {"H128": "N156 1.01", "N156": "H128 1.01, C157 1.45, C155 1.45"}, "bader_charges_e": {"H128": 0.39, "N156": -1.14}, "homo_lumo_gap_eV": {"r²SCAN+rVV10": 5.13, "HSE06-D3(BJ)": 5.61}}]}, "structures": {"about": "Positions in Å of the reacting groups and the atoms that hold them, with the vacuum along +z. The slab is periodic in its plane, so two bonded atoms may be printed a cell apart. The minima and saddles are r²SCAN+rVV10's.", "the path's start": "Hf100 7.71 5.34 14.49; Hf104 7.58 1.91 14.81; O106 6.52 3.76 15.14; Hf114 4.48 3.19 15.06; Hf116 4.95 7.29 15.24; O118 4.07 5.28 15.75; O124 6.67 6.18 16.25; H128 7.29 6.57 16.89; Hf145 5.24 5.24 17.82; C146 5.47 8.20 18.25; N147 4.57 7.32 17.50; C148 3.16 7.70 17.70; H149 5.08 9.22 18.29; H150 5.65 7.86 19.28; H151 6.44 8.27 17.75; H152 3.06 8.77 17.88; H153 2.67 7.16 18.51; H154 2.56 7.50 16.80; C155 8.18 4.26 18.23; N156 7.08 5.05 18.76; C157 7.47 5.58 20.05; H158 8.41 3.41 18.90; H159 7.92 3.83 17.26; H160 9.10 4.85 18.11; H161 6.67 6.18 20.48; H162 8.37 6.21 19.97; H163 7.72 4.78 20.77; C164 3.84 6.54 20.54; N165 4.35 5.48 19.69; C166 4.58 4.35 20.59; H167 3.74 7.50 20.02; H168 4.50 6.71 21.40; H169 2.85 6.29 20.95; H170 5.11 3.53 20.09; H171 5.20 4.65 21.45; H172 3.64 3.95 21.00; C173 3.15 2.98 17.99; N174 4.53 3.19 17.53; C175 5.37 2.15 18.13; H176 2.48 3.67 17.51; H177 2.79 1.98 17.73; H178 3.07 3.11 19.08; H179 6.42 2.43 18.19; H180 5.02 1.90 19.15; H181 5.37 1.23 17.54", "the saddle": "Hf100 7.71 5.35 14.50; Hf104 7.58 1.91 14.81; O106 6.52 3.75 15.15; Hf114 4.48 3.19 15.06; Hf116 4.97 7.30 15.25; O118 4.08 5.27 15.77; O124 6.69 6.22 16.22; H128 7.26 6.29 17.02; Hf145 5.25 5.23 17.79; C146 5.41 8.19 18.30; N147 4.54 7.30 17.51; C148 3.14 7.70 17.70; H149 5.20 9.23 18.06; H150 5.28 8.05 19.38; H151 6.46 7.99 18.07; H152 3.06 8.77 17.87; H153 2.64 7.18 18.52; H154 2.54 7.50 16.81; C155 8.23 4.22 18.22; N156 7.19 5.17 18.61; C157 7.58 5.79 19.86; H158 8.33 3.42 18.97; H159 7.98 3.74 17.27; H160 9.21 4.70 18.11; H161 6.81 6.47 20.22; H162 8.52 6.36 19.75; H163 7.76 5.04 20.65; C164 3.80 6.35 20.58; N165 4.46 5.40 19.70; C166 4.89 4.30 20.56; H167 3.52 7.27 20.08; H168 4.46 6.62 21.42; H169 2.89 5.92 21.03; H170 5.57 3.61 20.05; H171 5.43 4.68 21.44; H172 4.04 3.71 20.95; C173 3.16 2.99 18.01; N174 4.54 3.19 17.53; C175 5.37 2.15 18.14; H176 2.48 3.66 17.51; H177 2.80 1.98 17.79; H178 3.09 3.16 19.09; H179 6.42 2.42 18.17; H180 5.04 1.92 19.16; H181 5.35 1.22 17.55", "the path's end": "Hf100 7.66 5.40 14.55; Hf104 7.58 1.90 14.82; O106 6.53 3.76 15.35; Hf114 4.46 3.15 15.07; Hf116 5.00 7.28 15.23; O118 4.10 5.23 15.77; O124 6.70 6.31 16.15; H128 8.33 5.22 17.20; Hf145 5.57 5.16 17.46; C146 5.51 8.16 18.16; N147 4.65 7.18 17.48; C148 3.24 7.46 17.79; H149 5.10 9.17 18.06; H150 5.66 7.95 19.22; H151 6.49 8.16 17.67; H152 3.11 8.50 18.10; H153 2.82 6.82 18.58; H154 2.60 7.35 16.91; C155 8.74 3.69 18.39; N156 7.96 4.91 18.10; C157 8.35 5.97 19.04; H158 8.51 3.32 19.39; H159 8.49 2.91 17.67; H160 9.81 3.91 18.34; H161 7.83 6.90 18.78; H162 9.43 6.14 19.00; H163 8.06 5.70 20.05; C164 4.56 6.13 20.46; N165 5.30 5.28 19.55; C166 5.89 4.24 20.37; H167 4.09 6.98 19.98; H168 5.22 6.52 21.26; H169 3.76 5.56 20.98; H170 6.54 3.58 19.81; H171 6.49 4.68 21.19; H172 5.12 3.61 20.85; C173 3.33 3.13 18.06; N174 4.65 3.17 17.44; C175 5.46 2.13 18.08; H176 2.61 3.72 17.50; H177 2.91 2.11 18.06; H178 3.35 3.48 19.10; H179 6.52 2.32 17.98; H180 5.21 2.04 19.14; H181 5.32 1.15 17.61"}, "notes_on_the_results": {"doubts": ["One of the potential's lowest adsorbed complexes reacted as DFT relaxed it, by this step or another, so there may be a way with no barrier, or a deeper well before the saddle.", "This path's product lies 0.6 eV above the lowest that was found in r²SCAN+rVV10, so the rise to it is this path's alone, and the step's may be far lower."]}, "run_times": ["search for the step's paths with the learned potential PET-MAD and D3(BJ) (181 atoms): 9,924 s on 16 vCPUs (AMD EPYC).", "first guesses at the step's saddles with the learned potential PET-MAD and D3(BJ) (181 atoms): 995 s on 16 vCPUs (AMD EPYC).", "searches for saddles and their ends with a learned potential, and not DFT, 3 runs (181 atoms): 41 to 424 s each on one shared H100.", "turning groups about their bonds, with no energies: 4 s on 4 vCPUs (AMD EPYC).", "relaxations with a learned potential, and not DFT, 2 runs (171 to 181 atoms): 49 to 51 s each on one shared H100.", "checks of the proposed structures with the learned potential PET-MAD and D3(BJ), 2 runs (181 atoms): 70 to 925 s each on 8 vCPUs (AMD EPYC, Intel Xeon).", "r²SCAN+rVV10 relaxation in VASP, with the learned potential PET-MAD choosing the steps, 11 runs (144 to 181 atoms): 584 to 2,784 s each on 32 vCPUs (AMD EPYC, Intel Xeon).", "r²SCAN+rVV10 single point in VASP, after a rough start in RPBE, 14 runs (144 to 181 atoms): 416 to 702 s each on 32 vCPUs (AMD EPYC, Intel Xeon).", "r²SCAN+rVV10 relaxation of a molecule in VASP, with the learned potential PET-MAD choosing the steps, 5 runs (10 to 37 atoms): 141 to 5,368 s each on 8 vCPUs (AMD EPYC).", "r²SCAN+rVV10 single point of a molecule in VASP, after a rough start in RPBE, 3 runs (10 to 37 atoms): 143 to 331 s each on 8 vCPUs (AMD EPYC).", "r²SCAN+rVV10 search for saddles and their ends in VASP, with the learned potential PET-MAD choosing the steps (181 atoms): 29,598 s on 32 vCPUs (AMD EPYC).", "search for the lowest product with the learned potential PET-MAD and D3(BJ) (181 atoms): 1,245 s on 16 vCPUs (AMD EPYC).", "rev-vdW-DF2 single point in VASP, after a rough start in RPBE, 6 runs (144 to 181 atoms): 666 to 996 s each on 16 vCPUs (AMD EPYC, Intel Xeon).", "RPBE single point in VASP, after a rough start in RPBE, 6 runs (144 to 181 atoms): 408 to 848 s each on 16 vCPUs (AMD EPYC, Intel Xeon).", "HSE06-D3(BJ) single point in VASP, after a rough start in RPBE, 6 runs (144 to 181 atoms): 1,379 to 11,807 s each on 32 vCPUs (AMD EPYC, Intel Xeon).", "rev-vdW-DF2 single point of a molecule in VASP, after a rough start in RPBE, 2 runs (10 to 37 atoms): 66 to 6,854 s each on 8 vCPUs (AMD EPYC, Intel Xeon).", "RPBE single point of a molecule in VASP, after a rough start in RPBE, 2 runs (10 to 37 atoms): 33 to 2,808 s each on 8 vCPUs (AMD EPYC, Intel Xeon).", "HSE06-D3(BJ) single point of a molecule in VASP, after a rough start in RPBE, 2 runs (10 to 37 atoms): 47 to 246 s each on 8 vCPUs (AMD EPYC).", "r²SCAN+rVV10 force constants by finite differences in VASP, 5 runs (144 to 181 atoms): 4,568 to 28,485 s each on 32 vCPUs (AMD EPYC, Intel Xeon).", "r²SCAN+rVV10 force constants by finite differences in VASP, 2 runs (10 to 37 atoms): 1,930 to 13,194 s each on 8 vCPUs (AMD EPYC, Intel Xeon)."]}